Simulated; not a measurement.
{"formula": "RbFe2Se3", "space_group": "Cmcm", "property": "phonon spectrum", "method": {"name": "harmonic phonons by finite displacements in r²SCAN+rVV10", "program": "The DFT code for the forces and phonopy 4.13 for the interpolation, with our own scripts for the force constants and sums", "known_error": "In our tests of r²SCAN on magnetic insulators, mostly with a U, the highest optical frequency at Γ, without any longitudinal shift, was typically 1% from the measured one and at worst 35% (17 crystals), and the entropy, which lacks the spins' part, up to 22% too low (4)."}, "notes": ["The force constants are from frozen waves at 8 distinct wavevectors, on a superlattice that is at least 11 Å across.", "Its magnetic state has less symmetry than its space group, as has any distortion that comes with it, which can split modes, and where it makes two kinds of one named point, the softer is listed.", "The LO–TO splitting is from Born charges and ε∞ found by perturbation theory with PBEsol+U, on the crystal as relaxed in PBEsol+U, with a U of 3.5 eV on Fe, so the longitudinal modes and the highest frequency are less sure than the rest.", "The sums over the modes are given whether or not the crystal survives to each temperature, and leave out anharmonicity, thermal expansion and the spins' part.", "An instability between the calculated wavevectors could be missed, as could a weak one to a uniform strain.", "The Debye temperature is that of a Debye spectrum with the same mean frequency, and can lie far from the usual one, which rests on the sound waves.", "The dispersion's lines are in the reciprocal axes of the conventional cell, and run from Γ up to the wave that doubles the primitive cell. A point with * is interpolated, which is least sure for the lowest branches, and can make a real mode imaginary. At ζ = 0 the longitudinal modes have their shift for that direction. The moments make some equivalent directions unlike. Each line is only one of those, and its indices don't say which.", "Wavevectors q are in the reciprocal axes of the conventional cell. After ≡ comes the shortest equivalent one.", "The remaining notes are on the crystal's structure and ground state.", "Without a U, the gap in r²SCAN+rVV10 of a compound with moments on an open d shell can be several times too narrow.", "r²SCAN+rVV10 can choose the wrong magnetic order, or give one to a crystal that really has none."], "values": {"has_imaginary_modes": false, "highest_frequency_cm-1": 319, "optical_frequencies_at_gamma_cm-1": [28, 54, 58, 67, 67, 67, 68, 71, 72, 85, 85, 87, 92, 106, 108, 117, 140, 145, 177, 182, 199, 201, 223, 229, 249, 250, 256, 260, 270, 280, 296, 310, 315], "frequencies_at_zone_boundary_cm-1": {"q = (1/2, 1/2, 0)": [22, 33, 34, 47, 51, 54, 54, 65, 67, 67, 69, 83, 83, 83, 90, 96, 108, 113, 117, 138, 142, 177, 181, 198, 199, 223, 229, 250, 251, 256, 259, 274, 280, 296, 306, 319], "q = (1, 0, 0) ≡ (0, 1, 0)": [26, 34, 38, 44, 58, 61, 66, 66, 67, 69, 70, 70, 83, 88, 91, 97, 109, 115, 117, 135, 140, 176, 179, 195, 199, 224, 229, 249, 249, 256, 260, 273, 279, 297, 311, 313], "q = (0, 0, 1/2)": [41, 41, 53, 53, 57, 57, 60, 60, 63, 63, 66, 66, 81, 81, 101, 101, 104, 104, 111, 111, 160, 160, 189, 189, 226, 226, 249, 249, 249, 249, 275, 275, 295, 295, 298, 298], "q = (1/2, 1/2, 1/2)": [42, 42, 50, 50, 57, 57, 63, 63, 70, 70, 71, 71, 79, 79, 102, 102, 104, 104, 113, 113, 159, 159, 186, 186, 225, 225, 249, 249, 249, 249, 272, 272, 295, 295, 298, 298], "q = (1, 0, 1/2)": [47, 47, 48, 48, 57, 57, 63, 63, 70, 70, 75, 75, 88, 88, 99, 99, 102, 102, 114, 114, 157, 157, 184, 184, 225, 225, 248, 248, 249, 249, 271, 271, 293, 293, 299, 299]}, "dispersion_cm-1": {"(ζ, 0, 0)": {"ζ = 0": [0, 0, 0, 28, 54, 58, 67, 67, 67, 71, 72, 76, 85, 85, 88, 92, 106, 108, 117, 140, 145, 177, 193, 199, 201, 223, 229, 249, 250, 256, 260, 273, 280, 296, 310, 315], "ζ = 1/2*": [27, 32, 37, 41, 51, 53, 56, 61, 66, 67, 72, 82, 84, 85, 90, 96, 108, 112, 118, 137, 142, 176, 183, 198, 199, 223, 229, 249, 250, 256, 259, 275, 280, 296, 306, 319], "ζ = 1": [26, 34, 38, 44, 58, 61, 66, 66, 67, 69, 70, 70, 83, 88, 91, 97, 109, 115, 117, 135, 140, 176, 179, 195, 199, 224, 229, 249, 249, 256, 260, 273, 279, 297, 311, 313]}, "(0, ζ, 0)": {"ζ = 0": [0, 0, 0, 28, 54, 64, 67, 67, 68, 71, 72, 72, 85, 85, 87, 92, 106, 108, 117, 140, 146, 177, 182, 199, 201, 223, 229, 249, 250, 256, 260, 270, 280, 296, 314, 315], "ζ = 1/2*": [18, 23, 33, 34, 53, 60, 66, 66, 69, 71, 72, 74, 83, 86, 88, 95, 108, 110, 117, 138, 143, 176, 180, 198, 199, 223, 229, 249, 249, 256, 260, 271, 280, 296, 313, 313], "ζ = 1": [26, 34, 38, 44, 58, 61, 66, 66, 67, 69, 70, 70, 83, 88, 91, 97, 109, 115, 117, 135, 140, 176, 179, 195, 199, 224, 229, 249, 249, 256, 260, 273, 279, 297, 311, 313]}, "(0, 0, ζ)": {"ζ = 0": [0, 0, 0, 28, 54, 58, 67, 67, 67, 69, 72, 73, 85, 86, 87, 92, 106, 108, 117, 140, 145, 177, 182, 199, 201, 223, 230, 250, 256, 260, 270, 272, 280, 296, 310, 315], "ζ = 1/4*": [20, 29, 39, 51, 53, 57, 61, 62, 66, 67, 72, 74, 77, 82, 87, 92, 109, 109, 111, 135, 147, 174, 180, 198, 210, 227, 237, 251, 252, 256, 273, 278, 278, 296, 305, 309], "ζ = 1/2": [41, 41, 53, 53, 57, 57, 60, 60, 63, 63, 66, 66, 81, 81, 101, 101, 104, 104, 111, 111, 160, 160, 189, 189, 226, 226, 249, 249, 249, 249, 275, 275, 295, 295, 298, 298]}}, "density_of_states": {"bin_width_cm-1": 20, "percent_of_modes": [0, 5, 12, 17, 10, 9, 2, 3, 4, 5, 2, 5, 10, 6, 6, 4]}, "mean_frequency_cm-1": 148, "mean_frequency_by_element_cm-1": {"Rb": 63, "Fe": 208, "Se": 137}, "debye_temperature_of_the_mean_frequency_K": 285, "widest_gap_cm-1": 0, "zero_point_energy_meV_per_atom": 27.6, "vibrational_free_energy_meV_per_atom": {"50 K": 26, "100 K": 20, "200 K": -5, "298 K": -40, "600 K": -193, "1000 K": -455}, "vibrational_entropy_J_per_K_mol_atoms": {"50 K": 7.0, "100 K": 16.5, "200 K": 30.3, "298 K": 39.5, "600 K": 56.4, "1000 K": 69.0}, "isochoric_heat_capacity_J_per_K_mol_atoms": {"50 K": 10.3, "100 K": 17.1, "200 K": 22.1, "298 K": 23.6, "600 K": 24.6, "1000 K": 24.8}, "isochoric_specific_heat_at_298_K_J_per_g_K": 0.326, "mean_on_site_force_constant_N_per_m": {"Rb": 21, "Fe": 166, "Se": 118}, "rms_displacement_along_one_axis_at_298_K_Å": {"Rb": 0.166, "Fe": 0.117, "Se": 0.134}, "rms_displacement_along_one_axis_at_0_K_Å": {"Rb": 0.058, "Fe": 0.047, "Se": 0.049}, "rms_displacement_by_axis_at_298_K_Å": {"Rb": {"a": 0.162, "b": 0.182, "c": 0.152}, "Fe": {"a": 0.116, "b": 0.135, "c": 0.099}, "Se": {"a": 0.136, "b": 0.148, "c": 0.117}}}, "structure": {"cell": {"a": 9.405, "b": 11.617, "c": 5.692}, "sites": [["Rb", "4c", 0, 0.1645, 0.25], ["Fe", "8e", 0.357, 0, 0], ["Se", "4c", 0, 0.6246, 0.25], ["Se", "8g", 0.2207, 0.8846, 0.25]], "relaxed_in": "r²SCAN+rVV10", "starting_structure": "a calculated one from the Materials Project"}, "ground_state": {"method": "r²SCAN+rVV10", "program": "dft", "energy_above_hull_meV_per_atom": 0, "magnetic_order": "antiferromagnetic"}, "notes_on_the_results": {"notes": ["The optical frequencies at Γ are without the shift of the longitudinal modes, which takes none above the highest.", "The zone's boundary is listed only where a wave doubles the cell. The softest mode there has 57% of its kinetic energy on Se, 28% on Fe and 15% on Rb.", "The spectrum has no gap wider than 6 cm⁻¹.", "The forces are those of its calculated antiferromagnetic order at 0 K."]}, "run_times": {"this_property": ["r²SCAN+rVV10 single point, 92 runs (spin-polarised): from 23 s (24 atoms, 48 k-points) to 1.8 min (48 atoms, 24 k-points) on 16 vCPUs (AMD EPYC), summing to 1.7 h.", "PBEsol+U single point (24 atoms, 18 k-points, spin-polarised): 30 s on 4 vCPUs (AMD EPYC).", "PBEsol+U single point (24 atoms, 64 k-points, spin-polarised): 21 s on 16 vCPUs (AMD EPYC).", "PBEsol+U relaxation, 2 runs (24 atoms, spin-polarised): 19 s (18 k-points, 5 steps) and 20 s (36 k-points, 2 steps) on 16 vCPUs (AMD EPYC).", "PBEsol+U single point with band energies, 3 runs (24 atoms, 64 k-points, spin-polarised): from 30 s (bands at 16 k-points) to 1.8 min (bands at 93 k-points) on 16 vCPUs (AMD EPYC), summing to 2.8 min.", "PBEsol+U DFPT permittivity and Born charges with their ground state (24 atoms, 50 k-points, further k-points of its own for the field's response, spin-polarised): 2.9 min on 16 vCPUs (AMD EPYC).", "phonopy, phonon spectrum and thermal properties from given force constants (12 atoms): 4 s on 4 vCPUs (AMD EPYC).", "phonopy, phonon density of states from given force constants (12 atoms): 3 s on 4 vCPUs (AMD EPYC).", "phonopy, phonon dispersion from given force constants (12 atoms): 2 s on 4 vCPUs (AMD EPYC).", "Together these used 29 vCPU-hours."]}}